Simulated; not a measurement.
{"formula": "SrCaSn", "space_group": "P6_3/mmc", "property": "plasma frequency and Fermi velocity", "method": {"name": "r²SCAN", "program": "The DFT code and BoltzTraP2 26.3.1", "known_error": "In our tests on 28 metals, its plasma frequencies missed the measured ones by 13% in the median and were mostly too high, most of all in the magnets Fe and FeSn, at 1.7 and 2.6 times the measured."}, "notes": ["BoltzTraP2 interpolated the bands from 231 irreducible k-points. The sums over the Fermi surface are at 300 K, without spin–orbit coupling. The plasma frequency is Drude's, unscreened. All electrons are taken to have one mean free path λ, which isn't calculated. Correlations that make electrons heavier are left out."], "caution": "Some of these results are doubtful; see the notes after them.", "structure": {"cell": {"a": 5.464, "c": 7.738}, "sites": [["Sr", "2a", 0, 0, 0], ["Ca", "2c", "1/3", "2/3", 0.25], ["Sn", "2d", "1/3", "2/3", 0.75]], "relaxed_in": "r²SCAN", "starting_structure": "a calculated one from the Open Quantum Materials Database"}, "values": {"plasma_frequency_eV": 1.35, "rms_fermi_velocity_1e5_m_per_s": 5.3, "resistivity_times_mean_free_path_1e-16_ohm_m2": 148, "lowest_plasma_frequency_eV": 1.29, "highest_plasma_frequency_eV": 1.46, "resistivity_times_mean_free_path_along_best_axis_1e-16_ohm_m2": 138, "resistivity_times_mean_free_path_along_worst_axis_1e-16_ohm_m2": 154}, "ground_state": {"method": "r²SCAN", "program": "dft", "energy_above_hull_meV_per_atom": 66, "magnetic_order": "none"}, "notes_on_the_results": {"notes": ["The plasma frequency is 1.29 eV in the ab plane and 1.46 along c, with a root mean square of 1.35. On their own k-mesh, these sums have 0.083 states per eV and atom at the Fermi level.", "The resistivity times λ is 154 × 10⁻¹⁶ Ω m² in the ab plane and 138 along c, with a harmonic mean of 148.", "In this method it has few carriers, whose number rests on a slight overlap of the bands, so these figures are only rough.", "The remaining notes are on the crystal's structure and ground state.", "The crystal lies 66 meV per atom above another structure of this formula, a measured one (COD 1528699) in space group Pnma."]}, "run_times": {"this_property": ["r²SCAN single point with band energies, 2 runs (6 atoms, 245 k-points): 14 s (bands at 48 k-points) and 14 s (bands at 95 k-points) on 4 vCPUs (Intel Xeon).", "r²SCAN single point with band energies, 3 runs (6 atoms, 245 k-points): from 5 s (bands at 231 k-points) to 12 s (bands at 320 k-points) on 16 vCPUs (Intel Xeon), summing to 27 s.", "BoltzTraP2, band interpolation and Boltzmann transport, 3 runs (6 atoms, 2 bands): from 2 s (95 irreducible k-points) to 3 s (48 irreducible k-points) on 4 vCPUs (AMD EPYC), summing to 7 s.", "Together these used 9.5 vCPU-minutes."]}}